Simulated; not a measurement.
{"formula": "SrSeO4", "space_group": "P2_1/c", "property": "point defect", "of": {"defect": "interstitial Li"}, "method": {"name": "HSE06 supercell at one k-point, with the atoms held where r²SCAN left them after a search in PBEsol, and corrected for its size", "program": "VASP 6.6.1, with our DFT code for the band gap and the permittivities, and pydefect 0.10.1 for the correction"}, "notes": ["Charges from +1 to −1 were calculated, in a supercell of 72 atoms whose images lie 10.1 Å apart. There, at one mean-value k-point, away from Γ, VASP relaxed seven defect structures with PBEsol, and then, with r²SCAN, the best at each charge that the defect held. A relaxation stops, often at its first step in the second functional, once it is predicted to gain under 4 meV more in the first or 8 meV in the second, and that gain is counted. One that runs out of steps may have up to 50 meV left. The size correction (after Kumagai and Oba) uses a static permittivity of 7.4 to 9.6 by axis.", "A charge more negative than 0 would be unusual for this defect, and isn't counted.", "Only its likeliest places were calculated, so a lower one may have been missed. Only the nearest neighbours are listed, so longer bonds may be left out.", "The remaining notes are on the crystal's structure and ground state.", "The gap in r²SCAN is typically 20 to 30% too narrow, by our tests."], "caution": "Some of these results are doubtful; see the notes after them.", "structure": {"cell": {"a": 6.871, "b": 7.355, "c": 8.665, "beta": 127.03}, "sites": [["Sr", "4e", 0.1787, 0.1567, 0.2795], ["Se", "4e", 0.3085, 0.665, 0.1935], ["O", "4e", 0.1165, 0.6621, 0.6148], ["O", "4e", 0.1913, 0.5047, 0.2469], ["O", "4e", 0.3287, 0.6099, 0.0194], ["O", "4e", 0.4108, 0.2152, 0.1241]], "relaxed_in": "r²SCAN", "starting_structure": "a measured one from the Crystallography Open Database"}, "values": {"host_band_gap_eV": 5.96, "stable_charges": [1], "further_charges_may_be_stable": true, "transition_levels": []}, "ground_state": {"method": "r²SCAN", "program": "our DFT code", "energy_above_hull_meV_per_atom": 0, "magnetic_order": "none"}, "notes_on_the_results": {"notes": ["VASP then ran HSE06 on three of the defect's structures and on the perfect cell, with the atoms held. Those are the states that were stable in r²SCAN or might become so, and the hybrid hasn't tested any other charge. The valence-band top is the perfect cell's highest level, moved by r²SCAN's step from its k-point to the true top, and the gap of 6.0 eV is HSE06's by our DFT code.", "The study in r²SCAN has these doubts. At a charge of −1, but for the move of the conduction-band bottom to HSE06's, electrons are bound hardly more deeply than in the perfect crystal, if at all, and may lie on the host. So that charge isn't counted. Whether a charge more negative than +1 is stable isn't known, since that turns on an energy that this method can't give. The hybrid ran only on its structures, so a level beside a charge of −1 isn't settled here either.", "As the Fermi level rises through the gap, the defect's charge seems to go from +1 to −1. (+1/−1) isn't settled, and came out 4.19 eV above the valence-band top and 1.77 eV below the conduction-band bottom. It takes more than one electron at once (negative U), and there the charge 0 lies 0.56 eV higher.", "Counting from the valence-band top, the study from r²SCAN's energies, in the same gap, has (+1/−1) at 4.05 eV. Not all of that study's levels are settled.", "At a charge of +1, it has 4 O at 1.91 to 2.27 Å. At a charge of −1, it has 4 O at 1.93 to 2.06 Å, and one O atom has moved 1.1 Å off its site.", "At a charge of −1, HSE06 leaves a force of 0.9 eV/Å, net of any in the perfect cell, on an atom, so that state might gain up to some tenths of an eV by relaxing.", "At a charge of −1 the defect has more electrons than its kind usually holds. The extra electrons may be trapped on the host's atoms beside it, and no run shows whether they would be lower if trapped far away.", "HSE06 often makes so wide a gap too narrow, by a few tenths of an eV or, in the widest, by over 2 eV, so levels may lie further from one edge or both than is given, and one just inside the true gap may be missed."], "on_the_method": {"known_error": "This sort of defect wasn't checked systematically, but donors' levels deeper than 0.1 eV were 0.3 eV from measured ones on average, and anion vacancies' 0.5 eV."}}, "run_times": {"this_property": ["Our DFT code, r²SCAN single point (24 atoms, 36 k-points): 11 s on 4 vCPUs (AMD EPYC).", "Our DFT code, HSE06 single point with band energies (24 atoms, 20 k-points, bands at 1 k-point): 1.7 min on 16 vCPUs (Intel Xeon).", "Our DFT code, r²SCAN single point with band energies (24 atoms, 60 k-points, bands at 4 k-points): 24 s on 4 vCPUs (Intel Xeon Platinum 8488C).", "Our DFT code, r²SCAN DFPT Γ-point phonons, permittivity and Born charges with their ground state (24 atoms, 36 k-points, further k-points of its own for the field's response): 53 s on 16 vCPUs (AMD EPYC).", "pydefect, finite-size charge corrections, 9 runs: 2 to 4 s each on 4 vCPUs, summing to 31 s.", "Its runs, timed or not, include those on the perfect crystal, and the semilocal search for the defect's structures."]}}